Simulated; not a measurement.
{"formula": "Al2TiI4Br4", "space_group": "C2/m", "property": "magnetic ground state among collinear orders", "method": {"name": "r²SCAN+U+rVV10 (U = 1.4 eV on Ti)", "program": "dft", "known_error": "On oxides and halides with a U in our tests, it told rightly whether a magnet has a net moment or is an antiferromagnet in 158 of 184, missed measured ordered moments by 0.3 μB on average, and gave an order to 10 of 11 that really have none. Its competing phases and elements may have used any of our builds. Put on one zero, their energies agreed within 0.13 meV per atom in nine of ten, but about one magnetic run in fifty ended in another state."}, "notes": ["The moments are spins alone, and a site's is that within a sphere whose radius is about 0.4 of its atom's shortest bond.", "The values with spin–orbit coupling rest on a further run, with no atom moved and the spins started along c. All the others leave it out.", "In our tests on five chlorides and bromides, the gap in r²SCAN with a U was up to 1.5 eV too narrow."], "caution": "Some of these results are doubtful; see the notes after them.", "values": {"magnetic_order": "antiferromagnetic", "kind_of_order_is_decided_in_this_method": true, "net_moment_μB_per_formula_unit": 0.0, "site_moments_μB": {"Ti": [1.63, -1.63]}, "with_spin_orbit": {"sizes_of_spin_moments_μB": {"Ti": 1.63}}, "without_it_on_the_same_k_points": {"sizes_of_spin_moments_μB": {"Ti": 1.63}}, "list_of_orders": [{"order": "the ground state's order (spins opposed in all of the Ti–Ti pairs at 6.64 Å and half at 8.12 Å)", "energy_meV_per_magnetic_atom": -1.9}, {"order": "spins opposed in all of the Ti–Ti pairs at 6.64 Å and all at 8.12 Å", "energy_meV_per_magnetic_atom": -1.9}, {"order": "spins opposed in all of the Ti–Ti pairs at 6.64 Å and none at 8.12 Å", "energy_meV_per_magnetic_atom": -1.9}, {"order": "spins opposed in none of the Ti–Ti pairs at 6.64 Å and half at 8.12 Å", "energy_meV_per_magnetic_atom": 0.0}, {"order": "parallel spins", "energy_meV_per_magnetic_atom": 0}]}, "structure": {"cell": {"a": 13.918, "b": 8.37, "c": 6.637, "beta": 96.73}, "sites": [["Al", "4i", 0.1799, 0, 0.6276], ["Ti", "2a", 0, 0, 0], ["I", "8j", 0.0943, 0.2394, 0.7681], ["Br", "4i", 0.1645, 0, 0.2713], ["Br", "4i", 0.3418, 0, 0.7243]], "relaxed_in": "r²SCAN+U+rVV10 (U = 1.4 eV on Ti)", "starting_structure": "a calculated one from the Open Quantum Materials Database"}, "ground_state": {"method": "r²SCAN+U+rVV10", "program": "dft", "energy_above_hull_meV_per_atom": 1}, "notes_on_the_results": {"notes": ["By their coarse meshes of k-points, the list's energies can be several meV off.", "The crystal's relaxation moved far from the starting structure.", "Spins are opposed in all of the Ti–Ti pairs at 6.64 Å and in half at 8.12 Å. The spins form alternating (1 1 −1) layers, 5.0 Å apart. With its spins parallel, the net moment is 2.00 μB per formula unit, which counts the spin outside the spheres too.", "This is the lowest state found from 11 collinear starts. The list's distances and energies, per Ti, are from rougher runs with fewer k-points, on the structure relaxed from parallel spins. With the full k-points, and relaxed only where that promised a gain, this state lies 1.9 meV per Ti below parallel spins. Relaxing this order promised next to no gain, so its structure is the one to which the parallel start relaxed. The list leaves out further states, from 0.0 up.", "The electrons with a U may settle in several states, and this is the lowest that a search found in this cell."]}}